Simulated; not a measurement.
{"formula": "(N2H5)2(C2N8)", "space_group": "P-1", "property": "relaxed structure and formation energy", "method": {"name": "r²SCAN+rVV10", "program": "dft", "known_error": "On molecular and organic crystals with hydrogen in our tests, none with a Hubbard U, it put 14 formation energies 0.1 eV per atom below their measured enthalpies, and made volumes 5% too small, on average. Its competing phases and elements may have used any of our builds. Put on one zero, their energies agreed within 0.13 meV per atom in nine of ten, but about one magnetic run in fifty ended in another state."}, "notes": ["The hull is built from a list of measured and predicted phases of these elements, in the same method. Most of those were relaxed by a learned potential and then loosely by DFT, which in a few left the potential's cell as it was.", "The formation energy leaves out zero-point energy, which matters with so much hydrogen, and in our tests those of compounds rich in N–H bonds lay 0.06 to 0.19 eV per atom below their measured enthalpies.", "The cohesive energy is relative to free atoms, and not to free molecules.", "An organic compound can lie far above the hull and still keep, since its bonds change only over high barriers.", "A label such as H1 counts that element's sites, in the structure's order.", "The formation energy is relative to graphite, H₂ molecules and N₂ molecules.", "Our list of phases has no other structure of this formula, so none was compared.", "In a crystal of molecules, the gap in r²SCAN+rVV10 was typically 35 to 45% narrower than by G₀W₀ in our tests."], "structure": {"cell": {"a": 3.529, "b": 8.016, "c": 8.224, "alpha": 104.55, "beta": 104.62, "gamma": 101.96}, "sites": [["C", "2i", -0.0015, 0.423, 0.4312], ["H", "2i", 0.1735, 0.8069, 0.3768], ["H", "2i", 0.1598, 0.9587, 0.2663], ["H", "2i", 0.2154, 0.282, 0.9904], ["H", "2i", 0.2166, 0.415, 0.8623], ["H", "2i", 0.409, 0.7935, 0.2134], ["N", "2i", -0.013, 0.2608, 0.449], ["N", "2i", 0.0114, 0.4244, 0.2702], ["N", "2i", -0.0069, 0.1606, 0.2936], ["N", "2i", 0.0083, 0.2579, 0.1877], ["N", "2i", 0.1669, 0.8267, 0.2553], ["N", "2i", 0.2239, 0.2894, 0.8684]], "relaxed_in": "r²SCAN+rVV10", "before_relaxation": {"source": "a calculated one from the Materials Cloud three-dimensional crystals database, as copied in the data set Massive Atomic Diversity", "space_group": "P-1", "cell": {"a": 3.583, "b": 8.11, "c": 8.324, "alpha": 102.18, "beta": 94.58, "gamma": 96.81}, "sites": [["C", "2i", 0.0094, 0.4284, 0.4326], ["H", "2i", 0.1004, 0.8071, 0.3755], ["H", "2i", 0.1101, 0.9649, 0.2643], ["H", "2i", 0.1445, 0.262, 0.9716], ["H", "2i", 0.1726, 0.3905, 0.836], ["H", "2i", 0.3948, 0.799, 0.2153], ["N", "2i", 0.0191, 0.2679, 0.4494], ["N", "2i", 0.0236, 0.4379, 0.274], ["N", "2i", 0.0412, 0.1787, 0.2976], ["N", "2i", 0.0441, 0.2798, 0.1934], ["N", "2i", 0.1291, 0.8332, 0.2564], ["N", "2i", 0.1901, 0.267, 0.8501]]}}, "values": {"formation_energy_eV_per_atom": 0.011, "energy_above_hull_meV_per_atom": 240, "cohesive_energy_eV_per_atom": 4.0, "band_gap_eV": 4.47, "gap_is_direct": false, "least_direct_gap_eV": 4.52, "density_g_per_cm3": 1.61, "volume_Å3_per_atom": 8.69, "magnetic_order": "none", "dimensions_of_bonding": 0, "is_polar": false, "nearest_neighbours_Å": {"H–N": 1.03, "N–N": 1.31, "C–N": 1.34}, "neighbours": {"C": "2 N at 1.34 Å and 1 C at 1.45 Å", "H1, H2, H3 and H5": "1 N at 1.03 to 1.06 Å, facing 1 N at 1.77 to 1.98 Å (N–H···N 161 to 173°)", "H4": "1 N at 1.03 Å, facing 1 N at 2.05 Å (N–H···N 150°)", "N1 and N2": "1 N at 1.33 to 1.34 Å and 1 C at 1.34 Å (N–N–C 105°)", "N3 and N4": "2 N at 1.31 to 1.34 Å (110° apart)", "N5": "3 H (1 at 1.04, 1 at 1.05 and 1 at 1.06 Å) and 1 N at 1.44 Å", "N6": "2 H at 1.03 Å (110° apart) and 1 N at 1.44 Å"}, "lowest_mixture_of_other_formulas": [{"formula": "C3H6N6", "space_group": "P2_1/c", "share_of_atoms": 0.417, "formation_energy_eV_per_atom": -0.23}, {"formula": "NH3", "space_group": "P2_13", "share_of_atoms": 0.333, "formation_energy_eV_per_atom": -0.365, "structure_is_from": "the Materials Project"}, {"formula": "N2", "space_group": "P4_2/mnm", "share_of_atoms": 0.25, "formation_energy_eV_per_atom": -0.047, "structure_is_from": "the Materials Project"}], "energy_above_that_mixture_meV_per_atom": 240}, "notes_on_the_results": {"notes": ["DFT reaches this structure both by itself and after a learned potential has taken the relaxation's first steps. No distortion of lower symmetry was looked for, except any that an order of spins or orbitals brings, so the crystal may be unstable against one.", "The strongest bonds, judged by their lengths, form separate C₂N₈ and N₂H₅ groups, and the shortest contact between those is H–N at 1.77 Å. That joins two of one kind of part, and not parts of different kinds. Between atoms other than H it is N–N at 2.83 Å.", "No moments survive from a start with parallel spins.", "The band gap is indirect, from the zone-boundary point k = (−0.5, 0.5, 0.5) to the zone-boundary point k = (0.5, 0, 0). The least direct gap lies at a point near k = (−0.51, 0.67, 0.22). Here k is in the reciprocal axes of the conventional cell."]}, "run_times": {"relaxation_and_ground_state": ["The learned potential PET-MAD, first guess at the structure, which DFT may not use (24 atoms): 14 s on 4 vCPUs (AMD EPYC).", "r²SCAN+rVV10 single point, 2 runs (24 atoms, spin-polarised): 6 s (56 k-points) and 10 s (48 k-points) on 16 vCPUs.", "r²SCAN+rVV10 relaxation, 5 runs (24 atoms): from 6 s (36 k-points, 2 steps) to 19 s (56 k-points, 14 steps) on 16 vCPUs (Intel Xeon), summing to 57 s.", "r²SCAN+rVV10 single point with band energies, 3 runs (24 atoms, 48 k-points): from 7 s (bands at 45 k-points) to 9 s (bands at 186 k-points) on 16 vCPUs (Intel Xeon), summing to 24 s.", "Together these used 27 vCPU-minutes."]}}